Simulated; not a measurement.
{"series": "Core levels after adsorption of compounds of Hf on bare Si(100), with buckled dimers (p(2×2))", "what_changes": "the ligands", "about": "These values are gathered from the members' own records, and the series may have further members that aren't given here. A pair of members is compared in the methods that have both. The methods disagree on it if two put it in opposite orders, each by more than any stated margin, and it's otherwise too close to tell if one is within that margin. Signs are counted likewise. A percentage is null where the mean size is within the margin. Agreement between methods doesn't show that they're right.", "quantities": [{"quantity": "Hf 4f7/2 binding energy from the clean face's vacuum level, in eV", "methods_and_checks": ["Plane-wave PAW DFT in VASP 6.6.1, as the difference of total energies with and without a core hole, corrected on a surface for the hole's periodic images. Each functional takes the same structure, which r²SCAN+rVV10 in our DFT code relaxed, mostly from a learned potential's proposal. Each element's binding energies are tied to one measured line, so the functionals' agreement on their size shows little, and it's their changes between members that test them. The runs have a frozen core, and on our test molecules r²SCAN's 2p shifts of Al, Si, P and S were on average 6 to 7% larger than all-electron PySCF's, by up to 0.6 eV, and some metals' were off by as large a share or more. A small shift whose initial- and final-state parts nearly cancel can be off by a larger one. A member with unlike atoms of an element gives the sort that its note names. Unless the quantity names an element, that atom can be of another element from one member to the next, as the one that binds comes first. Outside metals each face has its own zero, its vacuum level, so a change of binding energy between faces includes that of their potentials, and spectra wouldn't show it as it stands. Members can differ in their site and coverage, and their own records have the known errors."], "members": [{"member": "HfCl4", "note": "4f7/2 of Hf in HfCl4, bonded to 4 Cl, and to 2 Si of the surface; its own record has a doubt; its sort is unchecked against measurements. Its energy was slow to settle, probably as electrons drifted into a level that the hole pulls down, so every functional's value may include some or all of that transfer.", "r²SCAN": 22.21, "HSE06": 22.24, "PBEsol": 21.79}, {"member": "HfI4", "note": "4f7/2 of Hf in HfI4, bonded to 4 I, and to 2 Si of the surface; its own record has a doubt; its sort is unchecked against measurements. Its energy was slow to settle, probably as electrons drifted into a level that the hole pulls down, so every functional's value may include some or all of that transfer.", "r²SCAN": 20.96, "HSE06": 20.94, "PBEsol": 20.68}, {"member": "HfCp(NMe2)3", "note": "4f7/2 of Hf in HfCp(NMe2)3, bonded to 3 N and 5 C, and to Si of the surface; its own record has a doubt; its sort is unchecked against measurements. Its energy was slow to settle, probably as electrons drifted into a level that the hole pulls down, so every functional's value may include some or all of that transfer.", "HSE06": 21.56, "PBEsol": 21.24}, {"member": "Hf(NEtMe)4", "note": "4f7/2 of Hf in Hf(NEtMe)4, bonded to 4 N, and to 2 Si of the surface; its own record has a doubt; its sort is unchecked against measurements. Its energy was slow to settle, probably as electrons drifted into a level that the hole pulls down, so every functional's value may include some or all of that transfer.", "HSE06": 21.14, "PBEsol": 20.79}]}, {"quantity": "shift of the named atom's line from the free molecule's, in eV", "methods_and_checks": ["Plane-wave PAW DFT in VASP 6.6.1, as the difference of total energies with and without a core hole, corrected on a surface for the hole's periodic images. Each functional takes the same structure, which r²SCAN+rVV10 in our DFT code relaxed, mostly from a learned potential's proposal. Each element's binding energies are tied to one measured line, so the functionals' agreement on their size shows little, and it's their changes between members that test them. The runs have a frozen core, and on our test molecules r²SCAN's 2p shifts of Al, Si, P and S were on average 6 to 7% larger than all-electron PySCF's, by up to 0.6 eV, and some metals' were off by as large a share or more. A small shift whose initial- and final-state parts nearly cancel can be off by a larger one. A member with unlike atoms of an element gives the sort that its note names. Unless the quantity names an element, that atom can be of another element from one member to the next, as the one that binds comes first. Outside metals each face has its own zero, its vacuum level, so a change of binding energy between faces includes that of their potentials, and spectra wouldn't show it as it stands. Members can differ in their site and coverage, and their own records have the known errors."], "members": [{"member": "HfCl4", "note": "4f7/2 of Hf in HfCl4, bonded to 4 Cl, and to 2 Si of the surface; counted from free HfCl4's Hf bonded to 4 Cl; its own record has a doubt; its sort is unchecked against measurements. Its energy was slow to settle, probably as electrons drifted into a level that the hole pulls down, so every functional's value may include some or all of that transfer.", "r²SCAN": -2.06, "HSE06": -2.02, "PBEsol": -2.1}, {"member": "HfI4", "note": "4f7/2 of Hf in HfI4, bonded to 4 I, and to 2 Si of the surface; counted from free HfI4's Hf bonded to 4 I; its own record has a doubt; its sort is unchecked against measurements. Its energy was slow to settle, probably as electrons drifted into a level that the hole pulls down, so every functional's value may include some or all of that transfer.", "r²SCAN": -2.34, "HSE06": -2.4, "PBEsol": -2.28}, {"member": "HfCp(NMe2)3", "note": "4f7/2 of Hf in HfCp(NMe2)3, bonded to 3 N and 5 C, and to Si of the surface; counted from free HfCp(NMe2)3's Hf bonded to 3 N and 5 C; its own record has a doubt; its sort is unchecked against measurements. Its energy was slow to settle, probably as electrons drifted into a level that the hole pulls down, so every functional's value may include some or all of that transfer.", "HSE06": 1.17, "PBEsol": 1.07}, {"member": "Hf(NEtMe)4", "note": "4f7/2 of Hf in Hf(NEtMe)4, bonded to 4 N, and to 2 Si of the surface; counted from free Hf(NEtMe)4's Hf bonded to 4 N; its own record has a doubt; its sort is unchecked against measurements. Its energy was slow to settle, probably as electrons drifted into a level that the hole pulls down, so every functional's value may include some or all of that transfer.", "HSE06": 1.02, "PBEsol": 0.93}]}, {"quantity": "shift from the substrate's own line, of a surface atom that the species has changed, in eV", "methods_and_checks": ["Plane-wave PAW DFT in VASP 6.6.1, as the difference of total energies with and without a core hole, corrected on a surface for the hole's periodic images. Each functional takes the same structure, which r²SCAN+rVV10 in our DFT code relaxed, mostly from a learned potential's proposal. Each element's binding energies are tied to one measured line, so the functionals' agreement on their size shows little, and it's their changes between members that test them. The runs have a frozen core, and on our test molecules r²SCAN's 2p shifts of Al, Si, P and S were on average 6 to 7% larger than all-electron PySCF's, by up to 0.6 eV, and some metals' were off by as large a share or more. A small shift whose initial- and final-state parts nearly cancel can be off by a larger one. A member with unlike atoms of an element gives the sort that its note names. Unless the quantity names an element, that atom can be of another element from one member to the next, as the one that binds comes first. Outside metals each face has its own zero, its vacuum level, so a change of binding energy between faces includes that of their potentials, and spectra wouldn't show it as it stands. Members can differ in their site and coverage, and their own records have the known errors."], "members": [{"member": "HfCl4", "note": "2p3/2 of surface Si bonded to 3 Si, and to Cl of the species; its sort is unchecked against measurements", "r²SCAN": 0.78, "HSE06": 0.84, "PBEsol": 0.7}, {"member": "HfI4", "note": "2p3/2 of surface Si bonded to 3 Si, and to I of the species; its sort is unchecked against measurements", "r²SCAN": 0.77, "HSE06": 0.86, "PBEsol": 0.69}, {"member": "HfCp(NMe2)3", "note": "2p3/2 of surface Si bonded to 3 Si, and to N of the species; its own record has a doubt; its sort is unchecked against measurements", "r²SCAN": 0.52, "HSE06": 0.54, "PBEsol": 0.46}, {"member": "Hf(NEtMe)4", "note": "2p3/2 of surface Si bonded to 3 Si, and to N of the species; its sort is unchecked against measurements", "r²SCAN": 0.44, "HSE06": 0.46, "PBEsol": 0.4}], "agreement": {"margin": 0.1, "all methods": {"on_each_member's_sign": {"agree": 4, "disagree": 0}, "on_each_pair's_order": {"agree": 4, "disagree": 0, "too_close_to_tell": 2}}, "HSE06 against r²SCAN": {"on_each_member's_sign": {"agree": 4, "disagree": 0}, "on_each_pair's_order": {"agree": 4, "disagree": 0, "too_close_to_tell": 2}, "mean_difference": 0.0475, "mean_absolute_difference_as_percent_of_the_mean_size": 7.6, "mean_absolute_difference_in_changes_between_members_as_percent_of_their_mean_size": 19.7}, "PBEsol against r²SCAN": {"on_each_member's_sign": {"agree": 4, "disagree": 0}, "on_each_pair's_order": {"agree": 4, "disagree": 0, "too_close_to_tell": 2}, "mean_difference": -0.065, "mean_absolute_difference_as_percent_of_the_mean_size": 10.4, "mean_absolute_difference_in_changes_between_members_as_percent_of_their_mean_size": 11.0}}}, {"quantity": "N 1s binding energy from the clean face's vacuum level, in eV", "methods_and_checks": ["Plane-wave PAW DFT in VASP 6.6.1, as the difference of total energies with and without a core hole, corrected on a surface for the hole's periodic images. Each functional takes the same structure, which r²SCAN+rVV10 in our DFT code relaxed, mostly from a learned potential's proposal. Each element's binding energies are tied to one measured line, so the functionals' agreement on their size shows little, and it's their changes between members that test them. The runs have a frozen core, and on our test molecules r²SCAN's 2p shifts of Al, Si, P and S were on average 6 to 7% larger than all-electron PySCF's, by up to 0.6 eV, and some metals' were off by as large a share or more. A small shift whose initial- and final-state parts nearly cancel can be off by a larger one. A member with unlike atoms of an element gives the sort that its note names. Unless the quantity names an element, that atom can be of another element from one member to the next, as the one that binds comes first. Outside metals each face has its own zero, its vacuum level, so a change of binding energy between faces includes that of their potentials, and spectra wouldn't show it as it stands. Members can differ in their site and coverage, and their own records have the known errors."], "members": [{"member": "HfCp(NMe2)3", "note": "1s of N in HfCp(NMe2)3, bonded to 2 C and Hf, and to Si of the surface; its own record has a doubt; its sort is unchecked against measurements", "r²SCAN": 404.58, "HSE06": 404.64, "PBEsol": 404.62}, {"member": "Hf(NEtMe)4", "note": "1s of N in Hf(NEtMe)4, bonded to 2 C and Hf, and to Si of the surface; its sort is unchecked against measurements", "r²SCAN": 404.23, "HSE06": 404.27, "PBEsol": 404.29}], "agreement": {"margin": 0.1, "all methods": {"on_each_member's_sign": {"agree": 2, "disagree": 0}, "on_each_pair's_order": {"agree": 1, "disagree": 0}}, "HSE06 against r²SCAN": {"on_each_member's_sign": {"agree": 2, "disagree": 0}, "on_each_pair's_order": {"agree": 1, "disagree": 0}, "mean_difference": 0.05, "mean_absolute_difference_as_percent_of_the_mean_size": 0.0, "mean_absolute_difference_in_changes_between_members_as_percent_of_their_mean_size": 5.7}, "PBEsol against r²SCAN": {"on_each_member's_sign": {"agree": 2, "disagree": 0}, "on_each_pair's_order": {"agree": 1, "disagree": 0}, "mean_difference": 0.05, "mean_absolute_difference_as_percent_of_the_mean_size": 0.0, "mean_absolute_difference_in_changes_between_members_as_percent_of_their_mean_size": 5.7}}}, {"quantity": "C 1s binding energy from the clean face's vacuum level, in eV", "methods_and_checks": ["Plane-wave PAW DFT in VASP 6.6.1, as the difference of total energies with and without a core hole, corrected on a surface for the hole's periodic images. Each functional takes the same structure, which r²SCAN+rVV10 in our DFT code relaxed, mostly from a learned potential's proposal. Each element's binding energies are tied to one measured line, so the functionals' agreement on their size shows little, and it's their changes between members that test them. The runs have a frozen core, and on our test molecules r²SCAN's 2p shifts of Al, Si, P and S were on average 6 to 7% larger than all-electron PySCF's, by up to 0.6 eV, and some metals' were off by as large a share or more. A small shift whose initial- and final-state parts nearly cancel can be off by a larger one. A member with unlike atoms of an element gives the sort that its note names. Unless the quantity names an element, that atom can be of another element from one member to the next, as the one that binds comes first. Outside metals each face has its own zero, its vacuum level, so a change of binding energy between faces includes that of their potentials, and spectra wouldn't show it as it stands. Members can differ in their site and coverage, and their own records have the known errors."], "members": [{"member": "HfCp(NMe2)3", "note": "1s of C in HfCp(NMe2)3, bonded to 3 H and N; the mean of 1 at 290.60 and 5 at 291.15 in r²SCAN; its own record has a doubt; its sort is unchecked against measurements", "r²SCAN": 291.06, "HSE06": 291.07, "PBEsol": 290.91}, {"member": "Hf(NEtMe)4", "note": "1s of C in Hf(NEtMe)4, bonded to 2 H, N and C; the mean of 2 at 290.58 and 2 at 290.91 in r²SCAN; its sort is unchecked against measurements", "r²SCAN": 290.75, "HSE06": 290.75, "PBEsol": 290.69}], "agreement": {"margin": 0.1, "all methods": {"on_each_member's_sign": {"agree": 2, "disagree": 0}, "on_each_pair's_order": {"agree": 1, "disagree": 0}}, "HSE06 against r²SCAN": {"on_each_member's_sign": {"agree": 2, "disagree": 0}, "on_each_pair's_order": {"agree": 1, "disagree": 0}, "mean_difference": 0.005, "mean_absolute_difference_as_percent_of_the_mean_size": 0.0, "mean_absolute_difference_in_changes_between_members_as_percent_of_their_mean_size": 3.2}, "PBEsol against r²SCAN": {"on_each_member's_sign": {"agree": 2, "disagree": 0}, "on_each_pair's_order": {"agree": 1, "disagree": 0}, "mean_difference": -0.105, "mean_absolute_difference_as_percent_of_the_mean_size": 0.0, "mean_absolute_difference_in_changes_between_members_as_percent_of_their_mean_size": 29.0}}}]}